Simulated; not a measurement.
{"formula": "Li3PrPm2Se6", "space_group": "C2/m", "property": "refractive index and optical absorption", "method": {"name": "r²SCAN by independent particles, moved to HSE06's gap, without excitons, local fields, phonons or spin–orbit coupling", "program": "our DFT code", "known_error": "We have no test with 4f electrons held in the core, and in our tests on 54 other crystals with direct gaps over 1.2 eV, it missed the refractive index measured below the gap by 3% on average."}, "notes": ["The 4f electrons of Pr and Pm are held in the core, so every transition from or to them is missing, and the real crystal can absorb light below these onsets.", "The onsets share the error of HSE06's gap. In our tests on six semiconductors with 4f electrons in the core, HSE06's gap was narrower than the measured one, mostly an edge of absorption, by 0.35 eV on average and by up to 0.6.", "Coordinates of k are in the reciprocal axes of the conventional cell.", "The remaining notes are on the crystal's structure and ground state.", "Pr and Pm are calculated as trivalent, with their 4f electrons held in the core, so those moments and levels are left out. Their PAW files are pslibrary's, regenerated with an added f projector that was set by agreement with VASP.", "The gap in r²SCAN is typically 20 to 30% too narrow, by our tests."], "values": {"refractive_index_at_long_wavelengths": 2.5, "electronic_permittivity": 6.24, "refractive_index_at_589_nm": 2.7, "refractive_index_at_589_nm_by_polarisation": {"perpendicular to the ab plane": 2.61, "along a": 2.75, "along b": 2.75}, "birefringence_at_long_wavelengths": 0.107, "birefringence_at_589_nm": 0.141, "abbe_number": null, "onset_of_direct_absorption_at_1_per_μm_eV": 3.12, "onset_above_band_gap_eV": 0.98, "onset_of_direct_absorption_at_10_per_μm_eV": 3.2, "direct_absorption_at_589_nm_per_μm": 0, "efficiency_of_an_ideal_solar_cell_0.5_μm_thick_by_direct_absorption_percent": 2.2}, "structure": {"cell": {"a": 7.258, "b": 12.576, "c": 6.971, "beta": 110.29}, "sites": [["Li", "2a", 0, 0, 0], ["Li", "4g", 0, 0.3316, 0], ["Pr", "2d", 0, 0.5, 0.5], ["Pm", "4h", 0, 0.1666, 0.5], ["Se", "4i", 0.2488, 0, 0.7582], ["Se", "8j", 0.2458, 0.1686, 0.2427]], "relaxed_in": "r²SCAN", "starting_structure": "a calculated one from the Alexandria database"}, "ground_state": {"method": "r²SCAN", "program": "our DFT code", "energy_above_hull_meV_per_atom": 5, "magnetic_order_without_4f_moments": "none"}, "notes_on_the_results": {"notes": ["Every transition is moved up by 0.43 eV, which makes the least direct gap 2.68 eV, as in HSE06. The band gap in HSE06 is 2.13 eV, and without phonons nothing is absorbed between the two.", "The transition across r²SCAN's least direct gap, at the zone-boundary point k = (0.5, 0.5, −0.5), is forbidden or nearly so: its Kane energy 2|p|²/m is under 0.01 eV. The first transition at that point whose mean Kane energy is 1 eV or more lies 0.47 eV higher.", "Direct absorption that is under 1 per μm, but can still matter in a thick piece, begins at the least direct gap of 2.68 eV.", "The polarisations' onsets lie close together: their spread, from where one reaches 1 per μm to where all do, is 0.02 eV.", "Up to 10 eV, the mean ε₂, smoothed by 0.1 eV, has peaks of 10 at 3.8 eV and 12 at 6.1 eV.", "The mean index rises by 0.1970 from 656 to 486 nm, for an Abbe number of 8.6, which doesn't count, since the crystal absorbs at or near those wavelengths.", "Sunlight (AM1.5G) offers 11.8 mA/cm² above the band gap of 2.13 eV, of which a film 500 nm thick on a mirror, with no reflection at its front, absorbs 1.3 by direct transitions. With only the radiative loss of a perfect absorber with that gap, a film's efficiency would be 2.2%. With so indirect a gap a real film also absorbs with a phonon's help, as silicon does, and could be far more efficient."]}, "run_times": {"this_property": ["Our DFT code, HSE06 single point with band energies (12 atoms, 36 k-points, bands at 3 k-points): 82 s on 16 vCPUs (AMD EPYC).", "Our DFT code, r²SCAN single point with independent-particle optics (12 atoms, 4×4×4 k-mesh, 139 bands, k·p interpolation between the k-points): 54 s on 4 vCPUs (AMD EPYC).", "Our DFT code, r²SCAN single point with independent-particle optics (12 atoms, 4×4×4 k-mesh, 1 k-point for the optics, 37 empty bands): 12 s on 4 vCPUs (AMD EPYC).", "Together these used 26 vCPU-minutes."]}}